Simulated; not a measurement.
{"formula": "Dy", "space_group": "P6_3/mmc", "property": "relaxed structure and ground state", "method": {"name": "rev-vdW-DF2", "program": "VASP 6.6.1", "in_general": "The crystal is relaxed with density functional theory in VASP, a plane-wave PAW code, using rev-vdW-DF2, a nonlocal van der Waals functional, with spin. DFT starts from a learned potential's guess (PET-MAD or PET-OMat) where that lies near the starting structure, and from the starting structure too where the guess goes far. A few collinear magnetic orders are tried wherever a moment survives, and the relaxation keeps the starting symmetry unless such an order lowers it. All this is at 0 K, for perfectly ordered crystals, without zero-point energy, spin–orbit coupling or a Hubbard U. VASP gives the energies, forces and stresses, and our own optimiser moves the atoms and the cell, with the stress corrected for the finite cutoff.", "caveats": ["Holding 4f in the core can leave false steps in formation energy against La and Lu, which keep it in the valence. We haven't measured them in rev-vdW-DF2. A frozen 4f shell overstates the lanthanides' contraction. In our r²SCAN tests against measured cells, insulators' volumes were typically 2% too large with Pr or Nd and 1 to 2% too small with Dy to Tm, against 0.5% too large with Y, La or Lu.", "Our PAW files hold the 4f electrons of Dy in the core, as those of a trivalent ion, so its 4f moments and levels are left out unless a method treats that shell by name."]}, "notes": ["Dy is calculated as trivalent, with its 4f electrons held in the core, so their moment and levels are left out.", "Holding 4f in the core can leave false steps in formation energy against La and Lu, which keep it in the valence. We haven't measured them in rev-vdW-DF2. A frozen 4f shell overstates the lanthanides' contraction. In our r²SCAN tests against measured cells, insulators' volumes were typically 2% too large with Pr or Nd and 1 to 2% too small with Dy to Tm, against 0.5% too large with Y, La or Lu."], "values": {"volume_Å3_per_atom": 30.52, "density_g_per_cm3": 8.84, "formation_energy_eV_per_atom": 0.0, "band_gap_eV": 0.0, "magnetic_order_without_4f_moments": "none"}, "structure": {"cell": {"a": 3.56, "c": 5.561}, "sites": [["Dy", "2c", "1/3", "2/3", 0.25]], "relaxed_in": "rev-vdW-DF2", "starting_structure": "a measured one from the Crystallography Open Database", "before_relaxation": {"space_group": "P6_3/mmc", "cell": {"a": 3.59, "c": 5.647}, "sites": [["Dy", "2c", "1/3", "2/3", 0.25]]}}, "measured": ["Measured at an unlisted temperature: a = 3.590 Å and c = 5.647 Å (Spedding et al., Acta Crystallographica, 1956; COD 9010993). The relaxed volume is 3.2% smaller."], "notes_on_the_results": {"notes": ["Relaxed Dy: space group P6_3/mmc, 2 atoms in the primitive cell, 30.52 Å³ per atom, 8.84 g/cm³", "Neighbours: Dy has 12 Dy (6 at 3.46 and 6 at 3.56 Å) [anticuboctahedron].", "Formation energy: 0.000 eV per atom, from hcp Dy (space group P6_3/mmc).", "Magnetism: no moments. No lower state came from starting with parallel or opposed spins. Dy's 4f moment is left out, since its 4f electrons are held in the core.", "Band gap (rev-vdW-DF2): none, so it is a metal. The density of states at the Fermi level, averaged over about 0.1 eV, is 1.82 per eV per atom."]}, "run_times": {"this_calculation": ["VASP, rev-vdW-DF2 single point, 7 runs (light settings): from 12 s (2 atoms, 847 k-points) to 72 s (4 atoms, 378 k-points, spin-polarised) on 16 vCPUs, summing to 3.6 min.", "The learned potential PET-OMat, finite-difference Hessian to precondition DFT's relaxation, 2 runs (2 atoms): 10 to 11 s each on 4 vCPUs (AMD EPYC).", "VASP, rev-vdW-DF2 relaxation, 2 runs (2 atoms, 4 steps): 47 s (847 k-points) and 73 s (2,250 k-points) on 16 vCPUs (AMD EPYC).", "VASP, rev-vdW-DF2 single point with band energies (2 atoms, 847 k-points, bands at 174 k-points): 24 s on 16 vCPUs (AMD EPYC).", "Together these used 97 vCPU-minutes."]}}